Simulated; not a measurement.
{"material": "A free film of tetragonal (P4₂/nmc) Hf0.5Zr0.5O2 with (001) faces, 6 layers of cations thick, at its crystal's own lattice, with 1 × (HF taken up) on each face of the cell", "series": ["A free film of tetragonal (P4₂/nmc) Hf0.5Zr0.5O2 with (001) faces, 6 layers of cations thick, at its crystal's own lattice, with both faces ended alike. What changes is the ending.", "A free film of a compound in the phase tetragonal (P4₂/nmc) with (001) faces, 6 layers of cations thick, at its crystal's own lattice, with 1 × (HF taken up) on each face of the cell. What changes is the compound.", "A free film of Hf0.5Zr0.5O2 with faces that come from the fluorite cube's {100}, 6 layers of cations thick, at its crystal's own lattice, with 1 × (HF taken up) on each face of the cell. What changes is the phase and its face.", "A free film of tetragonal (P4₂/nmc) Hf0.5Zr0.5O2 with (001) faces, 6 layers of cations thick, at its crystal's own lattice, with n × (HF taken up) on each face of the cell. What changes is the number n."], "method": "Plane-wave PAW DFT in VASP 6.6.1, with static nuclei and a 600 eV cutoff, on a neutral periodic film of Zr6Hf6O24F2H2 with 14 Å of vacuum and a dipole correction. It was cut from the crystal's r²SCAN+rVV10 structure (indexed on a cell of 3.580, 3.580 and 5.181 Å at 90.0°, 90.0° and 90.0°), with a face of 5.063 × 5.063 Å at 90.0°. Hf and Zr fill alternate planes, which cross the film. Energies are on a 2×2 k-mesh that is shifted off Γ. Levels are on a 2×2 one with Γ, which can miss a band's edge, and so are HSE06's energies, as differences from r²SCAN+rVV10's. One-shot HSE06 is HSE06's energy and levels on r²SCAN+rVV10's orbitals, without self-consistency. There is no vibrational energy, substrate or electrode. The learned potential PET-MAD, with an electrostatic term of ours, relaxed 423 arrangements of a face on 1 cut of the crystal, with the inside held, and then 73 whole films. It also relaxed 2 starts made from the forms that like films take at another thickness or strain, in a smaller cell or in a like compound, or from its own with Hf and Zr exchanged. This film comes from such a start. With steps from PET-MAD, r²SCAN+rVV10 relaxed 5 structures, and this is the lowest. The others ended +0.03, +0.07, +0.07 and +0.32 eV from it. One that only DFT keeps may have little or no barrier against leaving its phase. No larger cell was searched, and no other phase unless this film or a like one fell into it. Every atom was free, with no symmetry. The other functionals' values are single points on that structure and on its crystal's. By our own marks, a film keeps its phase if at most a twentieth of its middle layers' bonds break, as few are new, and as vectors they lie within 0.3 Å of the crystal's on average, and keep 40% of the differences between their lengths. A bond that moves by over 1.2 Å counts as broken.", "known_errors": ["We have no measured energy for this sort of ending.", "The crystals' ionisation energies in HSE06, one-shot or self-consistent, against 9 from photoemission on oxides and GaN: 7% off on average (our mark is 10%), and 3 are too large in size; the changes between them are 71% off (mark 50%), and 24 of 27 go the right way. This missed our marks.", "A search with twice the effort, from another seed, found a lower form, by over 0.02 J/m², in 3 of 34 films with an ending or moved ions that keep their phase. The largest gain was 0.09 J/m², or 8% of their mean surface energy.", "The records give the forms so found, but a film with no such start may have missed as much.", "With hydrogen on the faces, the levels depend on which of several nearly tied arrangements is lowest. In 33 of our first 94 watered films with several forms, those within 0.1 eV of each other differed by over 0.5 eV in the vacuum's step, and by up to 1.9 eV, or 30% of an ionisation energy.", "In PBEsol, Quantum ESPRESSO's energies for each area differ from VASP's by 1.1% on average, in 82 of our bare films.", "On average over the 306 of our bare Hf0.5Zr0.5O2 films that had both, one-shot HSE06 differs from self-consistent HSE06 by 0.2% in the energy for each area, +0.05 eV (+0.6%) in the ionisation energy and +0.13 eV (+2.4%) in the gap."], "doubts": ["Some of these results are doubtful; see the notes after them."], "thickness_at_the_crystal's_density_nm": 1.55, "r²SCAN+rVV10_phase": "Of the 48 bonds that its middle has as cut, it has broken 6, and it has made 0 new. As vectors they lie 0.59 Å from the crystal's, and have 160% of the differences between their lengths. The coordination there is 6.6. So it has left its phase, as it was cut. Of the compound's crystals that we calculated, each turned and strained to fit, the nearest to its middle is monoclinic (P2₁/c), with the atoms a root-mean-square 0.15 Å off, and the next is non-polar orthorhombic (Pbcn), at 0.34 Å.", "energies": {"about": "The film's energy over that of its crystal and the gases, for the area of its two faces, so it's their mean. The cell takes up 2 HF, as free molecules at 0 K.", "excess_energy_J_per_m2": {"r²SCAN+rVV10": 0.031, "r²SCAN": -0.19, "PBEsol": -0.187, "LDA": -0.185, "one-shot HSE06": -0.252, "HSE06": -0.25}, "the_compound's_usual_phase": "monoclinic (P2₁/c)", "the_film's_energy_over_that_phase's_crystal_and_the_gases_meV_per_cation": {"r²SCAN+rVV10": 102.9, "r²SCAN": 63.1, "PBEsol": 56.7, "LDA": 35.1, "one-shot HSE06": 58.4, "HSE06": 57.6}, "its_own_crystal's_part_of_that_meV_per_cation": {"r²SCAN+rVV10": 94.5, "r²SCAN": 113.7, "PBEsol": 106.7, "LDA": 84.5, "one-shot HSE06": 125.5, "HSE06": 124.3}, "coverage": "3.90 × (HF taken up) per nm²", "energy_of_the_change_from_the_bare_film_eV": {"for": "each (HF taken up)", "r²SCAN+rVV10": -2.674, "r²SCAN": -2.586, "PBEsol": -2.531, "LDA": -3.022, "one-shot HSE06": -2.479, "HSE06": -2.478, "methods_agree_on_the_sign": "yes"}}, "r²SCAN+rVV10_stress": {"about": "The film's stress beyond its crystal's, as the mean of its two faces. It's positive where a face would shrink, and x is along the cell's first axis.", "excess_stress_N_per_m": {"xx": -5.26, "yy": -4.6, "xy": -1.78}}, "levels_eV": {"the_top's_vacuum_over_the_bottom's": {"r²SCAN+rVV10": 0.0, "r²SCAN": 0.0, "PBEsol": 0.0, "LDA": 0.0, "HSE06": 0.0}, "about_the_edges": "Against the vacuum beside each face. The film's own edges are its last filled and first empty levels, wherever in the film they lie.", "the_film's_own_edges": {"r²SCAN+rVV10": {"top": {"ionisation_energy": 7.99, "electron_affinity": 3.36}, "bottom": {"ionisation_energy": 7.99, "electron_affinity": 3.36}, "gap": 4.63}, "one-shot HSE06": {"top": {"ionisation_energy": 8.78, "electron_affinity": 2.9}, "bottom": {"ionisation_energy": 8.78, "electron_affinity": 2.9}, "gap": 5.88}, "HSE06": {"top": {"ionisation_energy": 8.77, "electron_affinity": 3.0}, "bottom": {"ionisation_energy": 8.77, "electron_affinity": 3.0}, "gap": 5.77}}}, "r²SCAN+rVV10_structure": {"about": "Coordinations are Hoppe's effective ones, with their weighted bond lengths. An anion's charge is Bader's, with its hydrogens'. A face's anions are those down to 1.2 Å under its outer layer of cations.", "space_group_within_0.05_A": "P-1", "its_cut_leaves_two_like_faces": true, "the_crystal": {"coordination": 6.7, "bond_A": 2.15, "bader_charge_e": 2.68, "anions": ["8 O on 4 cations at 2.22 Å, -1.34 e"]}, "layers_of_cations_from_the_top": {"coordination": [6.1, 6.6, 6.6, 6.6, 6.6, 6.1], "bond_A": [2.094, 2.114, 2.117, 2.117, 2.114, 2.094], "bader_charge_e": [2.66, 2.66, 2.66, 2.66, 2.66, 2.66]}, "spacings_between_them_A": [2.665, 2.674, 2.662, 2.674, 2.665], "their_changes_from_the_crystal's_percent": [2.9, 3.2, 2.8, 3.2, 2.9], "each_face's_anions_and_any_foreign_ones_inside": {"top": ["1 F on 2 cations at 2.12 Å, -0.76 e", "1 O on 2 cations at 1.98 Å, -1.22 e", "1 O on 3 cations at 2.09 Å, -1.32 e", "1 OH on 2 cations at 2.15 Å, -0.68 e"], "bottom": ["1 F on 2 cations at 2.12 Å, -0.76 e", "1 O on 2 cations at 1.98 Å, -1.22 e", "1 O on 3 cations at 2.09 Å, -1.32 e", "1 OH on 2 cations at 2.15 Å, -0.68 e"]}, "cell_A": [[5.063, 0.0, 0.0], [0.0, 5.063, 0.0], [0.0, 0.0, 29.9]], "fractional_positions": {"F": "0.2190 0.0881 0.7651; 0.7808 0.4125 0.2349", "H": "0.4642 0.7297 0.7615; 0.5355 0.7709 0.2385", "O": "0.7298 0.9673 0.7572; 0.3355 0.6045 0.7488; 0.8289 0.4927 0.7073; 0.2573 0.1276 0.6815; 0.7532 0.0376 0.6716; 0.1924 0.6621 0.6567; 0.6887 0.5808 0.6145; 0.2397 0.2154 0.5937; 0.7538 0.1181 0.5837; 0.3046 0.7471 0.5656; 0.8088 0.6704 0.5239; 0.2527 0.2973 0.5048; 0.7471 0.2033 0.4952; 0.1909 0.8302 0.4761; 0.6951 0.7535 0.4344; 0.2459 0.3825 0.4163; 0.7601 0.2852 0.4063; 0.3110 0.9198 0.3855; 0.8074 0.8385 0.3433; 0.2465 0.4630 0.3284; 0.7424 0.3730 0.3185; 0.1709 0.0079 0.2927; 0.6643 0.8961 0.2512; 0.2700 0.5333 0.2428", "Zr": "0.5348 0.2488 0.7276; 0.4563 0.9052 0.6266; 0.5408 0.4263 0.5516; 0.4590 0.0743 0.4484; 0.5435 0.5954 0.3734; 0.4650 0.2517 0.2724", "Hf": "0.0281 0.8340 0.7186; 0.9649 0.3459 0.6413; 0.0388 0.9923 0.5374; 0.9610 0.5083 0.4626; 0.0349 0.1547 0.3587; 0.9717 0.6666 0.2814"}}, "notes_on_the_results": {"doubts": ["This film has left the phase that it was cut from, so its values are those of the lowest form that was found, and its energy for each area isn't that phase's surface energy. ", "The bare film that its change counts from is only metastable, 0.13 J/m² over one that has left the phase, in r²SCAN+rVV10."]}, "run_times": ["a crystal's r²SCAN+rVV10 relaxation in VASP, with steps from PET-MAD, 6 runs (12 to 24 atoms): 246 to 776 s each on 16 vCPUs (AMD EPYC, Intel Xeon).", "a search of the faces with the learned potential PET-MAD, 5 runs (36 to 40 atoms): 181 to 476 s each on 16 vCPUs (AMD EPYC, Intel Xeon).", "a film's r²SCAN+rVV10 relaxation in VASP, with steps from PET-MAD, 8 runs (36 to 40 atoms): 486 to 2,159 s each on 16 vCPUs (AMD EPYC, Intel Xeon).", "relaxations with the learned potential PET-MAD, 5 runs (36 to 40 atoms): 34 to 50 s each on 8 vCPUs (AMD EPYC, Intel Xeon).", "a film's single points in VASP, in r²SCAN+rVV10, r²SCAN, PBEsol and the LDA, with Bader's charges by critic2, 2 runs (36 to 40 atoms): 443 to 703 s each on 16 vCPUs (Intel Xeon).", "a film's one-shot HSE06 single point in VASP, after one in r²SCAN+rVV10, 2 runs (36 to 40 atoms): 294 to 433 s each on 16 vCPUs (AMD EPYC, Intel Xeon).", "a film's HSE06 single point in VASP, after one in r²SCAN+rVV10, 2 runs (36 to 40 atoms): 1,664 to 2,914 s each on 32 vCPUs (AMD EPYC).", "a crystal's single points in VASP, in r²SCAN+rVV10, r²SCAN, PBEsol and the LDA, with Bader's charges by critic2 (12 atoms): 248 s on 8 vCPUs (AMD EPYC).", "a crystal's one-shot HSE06 single point in VASP, after one in r²SCAN+rVV10, 3 runs (12 atoms): 81 to 210 s each on 8 vCPUs (AMD EPYC, Intel Xeon).", "a crystal's HSE06 single point in VASP, after one in r²SCAN+rVV10 (12 atoms): 675 s on 16 vCPUs (Intel Xeon).", "a crystal's single points in VASP, in r²SCAN+rVV10, r²SCAN, PBEsol and the LDA, with Bader's charges by critic2, 2 runs (12 atoms): 173 to 322 s each on 16 vCPUs (AMD EPYC).", "a crystal's HSE06 single point in VASP, after one in r²SCAN+rVV10, 2 runs (12 atoms): 929 to 1,225 s each on 32 vCPUs (AMD EPYC).", "a molecule's r²SCAN+rVV10 relaxation in VASP, and its single points in the other functionals (2 atoms): 496 s on 16 vCPUs (AMD EPYC)."]}